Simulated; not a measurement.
{"formula": "C8H14B2F8N2", "space_group": "P2_1/c", "property": "Bader charges", "method": {"name": "r²SCAN+rVV10, with Bader's analysis of the density", "program": "our DFT code", "known_error": "In our tests on over 100 crystals, our DFT code's and VASP's mean charges of an element differed by 0.01 e in the median, and by about 0.3 e at most, in perchlorates, where our DFT code's match a calculation with all the electrons."}, "notes": ["Sites are numbered by element in the order of the structure's list, and are given only where an element's atoms differ by 0.05 e or more.", "A Bader charge is not an oxidation state: in a salt it's usually smaller, and in an alloy it also counts how the atoms share the space.", "Our own script averages the atoms' charges, and gives any maximum of the density on a bond between two like atoms of a non-metal or metalloid to those atoms.", "The remaining notes are on the crystal's structure and ground state.", "In a crystal of molecules, the gap in r²SCAN+rVV10 was typically 35 to 45% narrower than by G₀W₀ in our tests."], "values": {"mean_charges_e": {"C": 0.36, "H": 0.12, "B": 2.51, "N": -1.3, "F": -0.86}, "charges_of_unlike_sites_e": {"C1": 0.59, "C2": 0.57, "C3": -0.01, "C4": 0.29, "H1": 0.22, "H2": 0.23, "H3": 0.05, "H4": 0.05, "H5": 0.1, "H6": 0.11, "H7": 0.06}, "mean_basin_volumes_Å3": {"C": 8.7, "H": 5.8, "B": 1.0, "N": 9.9, "F": 15.7}}, "structure": {"cell": {"a": 9.204, "b": 5.946, "c": 13.474, "beta": 121.24}, "sites": [["C", "4e", 0.0572, 0.1326, 0.0948], ["C", "4e", 0.0966, 0.5233, 0.4523], ["C", "4e", 0.3044, 0.0996, 0.5078], ["C", "4e", 0.3161, 0.2253, 0.0937], ["H", "4e", 0.1052, 0.2383, 0.1706], ["H", "4e", 0.1751, 0.5368, 0.4146], ["H", "4e", 0.1989, -0.0142, 0.4842], ["H", "4e", 0.2878, 0.1761, 0.429], ["H", "4e", 0.3442, 0.2006, 0.6755], ["H", "4e", 0.4108, 0.0967, 0.111], ["H", "4e", 0.4229, 0.0049, 0.5501], ["B", "4e", 0.2127, 0.6998, 0.2458], ["N", "4e", 0.151, 0.3934, 0.5461], ["F", "4e", 0.129, 0.6242, 0.1302], ["F", "4e", 0.0934, 0.7092, 0.7693], ["F", "4e", 0.2952, 0.5159, 0.3202], ["F", "4e", 0.3316, 0.636, 0.7619]], "relaxed_in": "r²SCAN+rVV10", "starting_structure": "a measured one from the Crystallography Open Database"}, "ground_state": {"method": "r²SCAN+rVV10", "program": "our DFT code", "energy_above_hull_meV_per_atom": 162, "magnetic_order": "none"}, "notes_on_the_results": {"notes": ["The basins leave out 6% of the cell, where the density is under 0.001 electrons per bohr³.", "The remaining notes are on the crystal's structure and ground state.", "Its volume ends 7% smaller than in the measured structure from which it began. The calculation leaves out thermal and zero-point expansion."]}, "run_times": {"this_property": ["Our DFT code, r²SCAN+rVV10 single point with Bader charges (68 atoms, 72 k-points): 65 s on 16 vCPUs (Intel Xeon)."]}}